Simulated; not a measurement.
{"formula": "BaAuSbTe3", "space_group": "P2_1/m", "property": "electric field gradients and quadrupole couplings", "method": {"name": "r²SCAN+rVV10", "program": "dft", "known_error": "These runs use's own PAW data, which differ from the ground state's."}, "notes": ["The gradients are for atoms at rest. Vzz is the tensor's principal value of largest size. A coupling is the size of eQVzz/h, for the isotope's tabulated quadrupole moment Q (Stone, IAEA, INDC(NDS)-0833, 2021). A site's number counts its element's sites in the structure's order.", "Spin–orbit coupling is left out, which can move the gradients at and beside Au, Sb and Te. In our tests it moved some heavy elements' by next to nothing, and Bi's in Bi₂Se₃ by over half.", "The remaining notes are on the crystal's structure and ground state.", "The ground state's two gaps alone don't show whether spin–orbit coupling has inverted the bands.", "Without spin–orbit coupling, a narrow gap in r²SCAN+rVV10 of a compound of Sb, Te, Hg or Tl can be too wide as well as too narrow.", "With spin–orbit coupling a gap in r²SCAN+rVV10 is usually too narrow, unless the bands are inverted, so it needn't be nearer the real one than the gap without."], "caution": "Some of these results are doubtful; see the notes after them.", "values": {"sites": {"Ba": {"Vzz_1e21_V_per_m2": 3.43, "asymmetry": 0.99, "isotope": "137Ba", "quadrupole_coupling_size_MHz": 19.6, "highest_NQR_line_MHz": 11.3}, "Au": {"Vzz_1e21_V_per_m2": 5.59, "asymmetry": 0.93, "Vzz_axis": "at 71° to its shortest bond (to Au)", "isotope": "197Au", "quadrupole_coupling_size_MHz": 73.9, "highest_NQR_line_MHz": 41.9}, "Sb": {"Vzz_1e21_V_per_m2": -6.41, "asymmetry": 0.03, "isotope": "121Sb", "quadrupole_coupling_size_MHz": 84.2, "highest_NQR_line_MHz": 25.3}, "Te1": {"Vzz_1e21_V_per_m2": -9.49, "asymmetry": 0.61}, "Te2": {"Vzz_1e21_V_per_m2": -4.88, "asymmetry": 0.79}, "Te3": {"Vzz_1e21_V_per_m2": 22.2, "asymmetry": 0.19}}}, "structure": {"cell": {"a": 9.136, "b": 4.484, "c": 9.882, "beta": 102.77}, "sites": [["Ba", "2e", 0.177, 0.25, 0.2611], ["Au", "2e", 0.0686, 0.25, 0.5811], ["Sb", "2e", 0.6643, 0.25, 0.1428], ["Te", "2e", 0.114, 0.25, 0.8793], ["Te", "2e", 0.5605, 0.25, 0.8323], ["Te", "2e", 0.7489, 0.25, 0.4644]], "relaxed_in": "r²SCAN+rVV10", "starting_structure": "a calculated one from the Alexandria database"}, "ground_state": {"method": "r²SCAN+rVV10", "program": "dft", "energy_above_hull_meV_per_atom": 65, "magnetic_order": "none"}, "notes_on_the_results": {"notes": ["By Löwdin's projections in the DFT code, Au's d orbitals hold 9.78 electrons, and dxy + dx²−y² − (dxz + dyz)/2 − dz² is 0.00, with z along the axis of Vzz. These counts move charge from anions to cations, so they compare only between sites with like neighbours, and to about 0.03 electron. A positive imbalance makes Vzz more positive, but uneven p orbitals, which aren't counted, often outweigh it.", "The gradient at Au is less sure than the known error says. Those of linear gold(I) were 11 to 38% too small, and those of square-planar gold(III) up to 1.9 mm/s off, most of all where the measured one is near zero.", "Where the asymmetry is near 1, Vzz's sign and axis say little."]}, "run_times": {"this_property": ["r²SCAN+rVV10 single point with electric field gradients (12 atoms, 100 k-points): 24 s on 4 vCPUs (Intel Xeon).", "r²SCAN+rVV10 single point (12 atoms, 100 k-points): 17 s on 16 vCPUs (AMD EPYC).", "Together these used 6.1 vCPU-minutes."]}}